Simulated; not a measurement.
{"property": "capture of carriers at a defect's level", "host": "3C-SiC", "formula": "SiC", "space_group": "F-43m", "defect": "Au on a site of Si", "symbol": "Au_Si", "level": "(+1/0)", "series": ["Capture at the levels of Au_Si in 3C-SiC", "Capture at the (+1/0) level of Au_Si in 3C-SiC, alone and with a neighbouring defect", "Capture at the (+1/0) level of defects on a site of Si in 3C-SiC", "Capture at the (+1/0) level of Au on a group-IV site, in several hosts"], "method": "Every value is calculated by DFT, and not measured, in our plane-wave PAW DFT code. Each is under its method's name: the screened hybrid HSE06; DD-r²SCAN, which is r²SCAN with a share of 1/ε∞ = 0.153 of unscreened exact exchange; the middle-range hybrid HISS; or plain r²SCAN, whose gap is too narrow. The cell has 216 sites, on r²SCAN's lattice, with a shifted 2×2×2 k-mesh and smooth cutoffs centred on 390 eV (HSE06 and HISS) and 420 eV (DD-r²SCAN and r²SCAN). Each charge's start came from a search of many sites, shapes and spins in r²SCAN and HSE06. HSE06 relaxed those starts. To find two states that a downhill path joins, one charge's structure is then given the other charge and relaxed. Each method relaxed both states at those spins, and followed each along the line through the minima, with closed shells kept unpolarised. Lower electronic states were searched for at both minima's structures, and not at the other points. The points take a looser SCF tolerance than the default, which moved a test's energy by under 0.2 meV. Where the carrier leaves its orbital on the defect, the difference of the two curves is extended as a straight line. Levels have Kumagai and Oba's correction (Phys. Rev. B 89, 195205), and count from that method's own band edges. The ions beyond the cell are added, as a second vibration that a point charge displaces, to the relaxation energies, Huang–Rhys factors, light, barriers and cross-sections. Cross-sections follow Alkauskas, Yan and Van de Walle (Phys. Rev. B 90, 075202), on each method's anharmonic curves. All take HSE06's electron–phonon coupling with the bands within 26 meV of the edge, uncorrected for the cell's charge, and a point charge's Sommerfeld factor at HSE06's harmonic mean mass. That analysis is by our own code. There is no spin–orbit coupling, dispersion term, vibrational entropy or narrowing of the gap by vibrations.", "lab_check": {"result": "This kind missed most of the marks that were set before it was compared with measurements. Only its levels passed. The figures are HSE06's, mostly for Si, Ge and GaN, and no gate oxide or silicon nitride was checked.", "levels": "Passed in HSE06 and DD-r²SCAN, and missed in the other two. 55 of 57 were found, and missed by 0.13 eV on average (10% of the gap), and by up to 0.67. DD-r²SCAN's missed by 0.13, HISS's by 0.18 and r²SCAN's by 0.28. Differences within a host missed by 0.14 eV, which is 90% of their mean size, though those over 0.2 eV had the right sign in 93% of pairs. The only three in oxides (Ga₂O₃ and ZnO) were all about 0.4 eV too shallow (34 to 71% of their depth). HSE06's gaps of GaN and AlN are 8% too narrow, and the other hybrids' 5 to 16% too wide. Oxides' gaps may be further off.", "relaxation_energies": "Missed. 20 were too large by 0.17 eV on average (53% of the measured mean), as an offset and not a factor, and the other hybrids' were larger still. In GaN about 0.07 eV of that comes from how the measured ones are defined. Changes within a host were good to 28%, and those over 0.1 eV had the right sign in 96% of pairs. Ten phonon energies were 37% too low, largely as they leave out the ions beyond the cell.", "light": "Missed. All 16 energies were too low, by 0.45 eV on average (17%; DD-r²SCAN's missed by 12% and HISS's by 11%) and by up to 1.3 in ZnO, though changes over 0.2 eV within a host all had the right sign. Ten widths in GaN were within 11% on average, but their order was unreliable.", "cross_sections": "Missed badly. 30 of 44 got a value. The 16 that release under three times their relaxation energy were off by a median factor of 10, and by up to 10⁵. The other 14 were off by a median factor of about 6,000, and by up to 10¹⁰ or more, nearly all too low, as were all 7 at attractive centres.", "barriers": "Missed. The cross-sections' own had a value for only 11, which missed by 0.02 eV on average, or as much as their size. Of the 16 classical barriers on the curves, 8 were under 0.1 eV, and the rest were 0.12 to 2.3 eV. So a high barrier or a small cross-section here doesn't show that the real capture is slow."}, "known_error": "A random sample, of 69 levels of 25 defects, was repeated in HSE06 in a cell about twice as large, at one k-point. In gaps over 2 eV the levels moved by 0.3% of the gap on average, the relaxation energies by 1.5% of their mean and the barriers by 5% of theirs. In narrower gaps those were 1.3%, 7% and 27%, the last mostly in a few cases. Cross-sections typically moved under twofold, but at worst by over 10⁵ (in Ge). By the later, fuller set of those repeats, about one in nine distances between the minima, and one in seven Huang–Rhys factors, moved by 10% or more. Searching 26 crossings in all coordinates changed their barriers by about 20% of their mean, and lowered 5 by over 0.1 eV. In a small cell, VASP's HSE06 repeated 172 sums of the two relaxation energies to 0.3% of their mean in the wider gaps, and to 0.5% in the narrower. In one more it ended in another electronic state, and was 55% higher. A barrier that rests on an extended curve is rough. Searching 47 defects again, with three times the random moves, found a state that was over 0.1 eV lower at 5 of their 154 stable charges (3%), all in oxides.", "definitions": "Q is the mass-weighted distance along the straight line from the higher charge's minimum (x = 0) to the lower's (x = 1). A charge's relaxation energy is its energy at the other's structure above its own minimum. Its phonon energy is from the cell's curvature along Q about that minimum, and its Huang–Rhys factor counts the phonons in its relaxation. A barrier on the curves is the least classical energy at which the two states meet, with the carrier at its band's edge. Tunnelling or a crossing off the line can make a real activation energy far lower, and a repulsive centre's field adds to it. Marcus's is (released − λ)²/4λ, for the mean relaxation energy λ, where the two are within twofold. A capture is inverted if it releases more than the final charge's relaxation energy. Light's energies are vertical ones, between the level and that band's edge. They're given where they lie in the gap and both charges keep the carrier on the defect, and don't show that it glows. A width is at half height, for a Gaussian. It takes one vibration along the line for all those in the cell, and so is narrower than they would give wherever soft and stiff ones both take part. A cross-section is for direct capture by many phonons alone, into one final structure, and is the coefficient over √(3kT/m), with the density-of-states mass. It leaves out capture through excited or hydrogen-like states, other vibrations, Auger capture and light, so a real one can be far larger. The carrier is taken to be in its band, though many oxides trap holes by themselves. A host's atom between the sites, with an empty site beside it, has sometimes just swung aside by about 1 Å, with its bonds whole. A small v is a vacancy.", "band_gap_eV": {"HSE06": 2.23, "DD-r²SCAN": 2.6, "HISS": 2.75, "r²SCAN": 1.72}, "level_above_valence_band_eV": {"HSE06": 0.55, "DD-r²SCAN": 0.66, "HISS": 0.68, "r²SCAN": 0.34}, "distance_between_the_minima_u½Å": {"HSE06": 0.58, "DD-r²SCAN": 0.56, "HISS": 0.63, "r²SCAN": 0.59}, "longest_move_of_an_atom_Å": {"HSE06": 0.05, "DD-r²SCAN": 0.05, "HISS": 0.06, "r²SCAN": 0.04}, "part_of_each_relaxation_energy_from_ions_beyond_the_cell_eV": 0.08, "states": [{"charge": 1, "net_spin_μB": 2, "structure_in_HSE06": "One Au lies on a 4-fold site of Si, with 4 C at 2.09 to 2.11 Å.", "relaxation_energy_eV": {"HSE06": 0.21, "DD-r²SCAN": 0.22, "HISS": 0.24, "r²SCAN": 0.18}, "phonon_energy_meV": {"HSE06": 57, "DD-r²SCAN": 60, "HISS": 58, "r²SCAN": 49}, "Huang_Rhys_factor": {"HSE06": 3.0, "DD-r²SCAN": 2.9, "HISS": 3.5, "r²SCAN": 2.7}}, {"charge": 0, "net_spin_μB": 3, "structure_in_HSE06": "One Au lies on a 4-fold site of Si, with 4 C at 2.12 Å.", "relaxation_energy_eV": {"HSE06": 0.23, "DD-r²SCAN": 0.23, "HISS": 0.26, "r²SCAN": 0.2}, "phonon_energy_meV": {"HSE06": 61, "DD-r²SCAN": 64, "HISS": 62, "r²SCAN": 55}, "Huang_Rhys_factor": {"HSE06": 3.1, "DD-r²SCAN": 3.0, "HISS": 3.5, "r²SCAN": 2.9}}], "electron_capture": {"reaction": "Au_Si(+1) + e⁻ → Au_Si(0)", "centre": "attractive", "energy_released_eV": {"HSE06": 1.67, "DD-r²SCAN": 1.94, "HISS": 2.07, "r²SCAN": 1.38}, "barrier_on_the_curves_eV": {"DD-r²SCAN": "over 2.5", "HISS": "over 2.5"}, "Marcus's_barrier_eV": {"HSE06": 2.4, "DD-r²SCAN": "over 2.5", "HISS": "over 2.5", "r²SCAN": 1.85}, "emitted_light_eV": {"HSE06": 1.45, "DD-r²SCAN": 1.71, "HISS": 1.81, "r²SCAN": 1.18}, "its_width_at_0_K_eV": {"HSE06": 0.32, "DD-r²SCAN": 0.33, "HISS": 0.34, "r²SCAN": 0.31}, "absorbed_light_that_frees_the_carrier_eV": {"HSE06": 1.89, "DD-r²SCAN": 2.16, "HISS": 2.31, "r²SCAN": 1.56}, "doubts_on_the_cross_section": "In HSE06 the capture releases over three times its relaxation energy, where one vibration gives far too little, and other routes usually take over. The coupling is that of one of several orbitals of nearly the same energy, so the carrier's own may differ. An attractive centre often captures much faster through its hydrogen-like states.", "direct_multiphonon_cross_section_at_300_K_cm²": {"HSE06": 4e-23, "DD-r²SCAN": "under 1e-24", "HISS": "under 1e-24", "r²SCAN": 5.7e-21}, "in_HSE06": {"coupling_eV_per_u½Å": 0.034, "coupling_taken_at": "Au_Si(0)", "Sommerfeld_factor_at_300_K": 8.8, "coefficient_at_300_K_cm³_per_s": 8.4e-16, "cross_section_cm²": {"150 K": 3.7e-23, "450 K": 9.6e-23}, "its_activation_energy_near_300_K_eV": 0.03}}, "hole_capture": {"reaction": "Au_Si(0) + h⁺ → Au_Si(+1)", "centre": "neutral", "energy_released_eV": {"HSE06": 0.55, "DD-r²SCAN": 0.66, "HISS": 0.68, "r²SCAN": 0.34}, "barrier_rests_on_an_extended_curve_in": "HSE06, DD-r²SCAN and r²SCAN", "barrier_on_the_curves_eV": {"r²SCAN": 0.04}, "Marcus's_barrier_eV": {"HSE06": 0.13, "DD-r²SCAN": 0.22, "HISS": 0.19, "r²SCAN": 0.03}, "emitted_light_eV": {"HSE06": 0.34, "DD-r²SCAN": 0.44, "HISS": 0.44, "r²SCAN": 0.16}, "its_width_at_0_K_eV": {"DD-r²SCAN": 0.31, "HISS": 0.32}, "absorbed_light_that_frees_the_carrier_eV": {"HSE06": 0.78, "DD-r²SCAN": 0.89, "HISS": 0.94, "r²SCAN": 0.54}, "direct_multiphonon_cross_section_at_300_K_cm²": {"HSE06": 3.6e-16, "DD-r²SCAN": 1.2e-16, "HISS": 1.6e-16, "r²SCAN": 1.5e-15}, "its_range_among_the_hybrids_in_decades": 0.5, "in_HSE06": {"coupling_eV_per_u½Å": 0.03, "coupling_taken_at": "Au_Si(+1)", "Sommerfeld_factor_at_300_K": 1.0, "coefficient_at_300_K_cm³_per_s": 3.2e-09, "cross_section_cm²": {"150 K": 4.5e-16, "450 K": 3.7e-16}, "its_activation_energy_near_300_K_eV": 0.0}}, "agreement_between_methods": {"the_level_lies": {"in the gap's lower half": "HSE06, DD-r²SCAN, HISS and r²SCAN"}, "the_lower_barrier_on_the_curves_is": {"the hole's": "HSE06, DD-r²SCAN, HISS and r²SCAN"}, "the_electron's_capture_is": {"inverted": "HSE06, DD-r²SCAN, HISS and r²SCAN"}, "the_hole's_capture_is": {"inverted": "HSE06, DD-r²SCAN, HISS and r²SCAN"}, "range_of_λ_among_the_hybrids_as_percent_of_its_mean": 13}, "atoms_in_HSE06": {"orbital_that_takes_the_carrier": "By Löwdin's projections at x = 0.5 and one k-point, which can make like atoms differ, it has 36% on C1 (mostly p), 17% on Au1 (mostly d), 6% on C2 (mostly p) and 5% on C4 (mostly p), and 6% on the half of the atoms that is furthest from the defect.", "bonds_and_near_distances_that_change_most_Å_from_+1_to_0": ["C1–Si4 1.891 → 1.854", "Si5–C1 1.891 → 1.854", "C1–Si6 1.890 → 1.854", "Si1–C2 1.888 → 1.854", "Si2–C3 1.888 → 1.854", "Si3–C4 1.887 → 1.854"], "columns": "atom | place at x = 0, in Å from the defect's middle | move to x = 1, in Å | moments at x = 0 and 1, in μB | Bader charges likewise", "nearest_atoms": ["Au1 | 0.00 0.00 0.00 | 0.01 0.01 0.01 | 0.43 0.68 | 0.30 0.24", "C2 | -1.20 1.25 -1.20 | -0.02 -0.02 -0.02 | 0.27 0.30 | -2.20 -2.27", "C3 | 1.25 -1.20 -1.20 | -0.02 -0.02 -0.02 | 0.27 0.30 | -2.21 -2.27", "C4 | -1.20 -1.20 1.25 | -0.02 -0.02 -0.02 | 0.27 0.30 | -2.21 -2.27", "Si1 | -2.20 0.00 -2.20 | 0.00 0.00 0.00 | 0.02 0.04 | 2.85 2.86", "Si2 | 0.00 -2.20 -2.20 | 0.00 0.00 0.00 | 0.02 0.04 | 2.85 2.86", "Si3 | -2.20 -2.20 0.00 | 0.00 0.00 0.00 | 0.02 0.04 | 2.85 2.86", "Si4 | 2.22 -0.03 2.22 | 0.00 0.03 0.00 | 0.01 0.04 | 2.85 2.86", "Si5 | -0.03 2.22 2.22 | 0.03 0.00 0.00 | 0.01 0.04 | 2.85 2.86", "Si6 | 2.22 2.22 -0.03 | 0.00 0.00 0.03 | 0.01 0.04 | 2.85 2.86"]}, "curves_in_HSE06": {"columns": "x | Q in u½Å | the cell's energy in eV above its own minimum, of Au_Si(+1) | of Au_Si(0). Brackets mark a point that the curve leaves out, as one charge's electrons are changing their state there or before it, and a dash one that wasn't obtained.", "points": ["-4.56 | -2.65 | 2.593 | 4.098", "-3.32 | -1.93 | 1.394 | 2.538", "-2.15 | -1.25 | 0.595 | 1.385", "-1.03 | -0.60 | 0.138 | 0.586", "0.00 | 0.00 | 0.000 | 0.146", "0.25 | 0.15 | 0.008 | 0.082", "0.50 | 0.29 | 0.033 | 0.037", "0.75 | 0.44 | 0.075 | 0.009", "1.00 | 0.58 | 0.133 | 0.000", "1.97 | 1.15 | (0.399) | 0.144", "2.98 | 1.74 | – | 0.607", "3.99 | 2.32 | – | 1.408", "5.03 | 2.93 | – | 2.608"]}, "host_crystal": {"primitive_cell_Å": ["2.1783 -2.1783 0.0000", "-2.1783 0.0000 -2.1783", "2.1783 2.1783 0.0000"], "supercell_matrix": [[-3, 0, 3], [-3, 0, -3], [-3, -6, -3]], "nearest_image_Å": 13.1, "means_over_directions_in_r²SCAN": {"optical_permittivity": 6.55, "static_permittivity": 9.86, "mean_longitudinal_optical_phonon_meV": 121}, "masses_of_one_band_and_valley_in_HSE06": {"electron": {"density_of_states": 0.32, "harmonic_mean": 0.28}, "hole": {"density_of_states": 1.7, "harmonic_mean": 0.46}}}, "run_times": ["HSE06 relaxation and search for lower electronic states in our DFT code, 3 runs (216 atoms): 34 to 65 s each on one H100.", "HSE06 in our DFT code: both charges' relaxations, the points of both curves, and the searches for lower electronic states (216 atoms): 419 s on one H100.", "HSE06 relaxation of the perfect supercell, and band edges in the primitive cell, in our DFT code (216 atoms): 14 s on one H200.", "HSE06 electron–phonon couplings with the band edges in our DFT code (216 atoms): 234 s on one H100.", "DD-r²SCAN in our DFT code: both charges' relaxations, the points of both curves, and the searches for lower electronic states (216 atoms): 425 s on one H100.", "DD-r²SCAN relaxation of the perfect supercell, and band edges in the primitive cell, in our DFT code (216 atoms): 22 s on one H100.", "HISS in our DFT code: both charges' relaxations, the points of both curves, and the searches for lower electronic states (216 atoms): 340 s on one H100.", "HISS relaxation of the perfect supercell, and band edges in the primitive cell, in our DFT code (216 atoms): 27 s on one H200.", "r²SCAN in our DFT code: both charges' relaxations, the points of both curves, and the searches for lower electronic states (216 atoms): 2,419 s on 32 vCPUs (AMD EPYC 9755).", "r²SCAN relaxation of the perfect supercell, and band edges in the primitive cell, in our DFT code (216 atoms): 41 s on 32 vCPUs (AMD EPYC 9755)."]}